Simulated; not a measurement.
{"formula": "Ni9InGe2", "space_group": "P4/mmm", "property": "electric field gradients and quadrupole couplings", "method": {"name": "r²SCAN", "program": "our DFT code", "known_error": "In our tests on 74 crystals, none a known magnet or with a U, 83 quadrupole couplings lay typically 10% from the measured ones, but small ones can be far off, and in four salts with nearly degenerate d orbitals Fe's Mössbauer splittings were mostly 1.6 to 3 times too large."}, "notes": ["The gradients are for atoms at rest. Vzz is the tensor's principal value of largest size. A coupling is the size of eQVzz/h, for the isotope's tabulated quadrupole moment Q (Stone, IAEA, INDC(NDS)-0833, 2021). A site's number counts its element's sites in the structure's order.", "Spin–orbit coupling is left out, which can move the gradients at and beside In. In our tests it moved some heavy elements' by next to nothing, and Bi's in Bi₂Se₃ by over half.", "The gradient at Ni1, Ni2, Ni3 and Ni4 is less sure than the known error says. In our repeats of gradients over 0.3 × 10²¹ V/m² that passed our other checks, our DFT code's and VASP's sizes differed by over a quarter at 17 of 48 sites of Ni and 12 of 44 of Ir, against 4% of all others.", "The gradients are those of the magnetic state, whose order, uneven filling of the orbitals or slight distortion can give a site a gradient or an asymmetry that the structure's symmetry forbids. Where it makes a site's atoms differ, the largest is given. An NQR line leaves out the hyperfine field of that order, which would split it."], "caution": "Some of these results are doubtful; see the notes after them.", "structure": {"cell": {"a": 3.593, "c": 10.749}, "sites": [["Ni", "1a", 0, 0, 0], ["Ni", "2e", 0, 0.5, 0.5], ["Ni", "2g", 0, 0, 0.3401], ["Ni", "4i", 0, 0.5, 0.1797], ["In", "1c", 0.5, 0.5, 0], ["Ge", "2h", 0.5, 0.5, 0.3365]], "relaxed_in": "r²SCAN", "starting_structure": "a calculated one from the Alexandria database"}, "values": {"sites": {"Ni1": {"Vzz_1e21_V_per_m2": -1.77, "asymmetry": 0.0, "isotope": "61Ni", "quadrupole_coupling_size_MHz": 6.92, "highest_NQR_line_MHz": 3.46}, "Ni2": {"Vzz_1e21_V_per_m2": -4.03, "asymmetry": 0.07, "isotope": "61Ni", "quadrupole_coupling_size_MHz": 15.8, "highest_NQR_line_MHz": 7.9}, "Ni3": {"Vzz_1e21_V_per_m2": -4.0, "asymmetry": 0.0, "isotope": "61Ni", "quadrupole_coupling_size_MHz": 15.7, "highest_NQR_line_MHz": 7.84}, "Ni4": {"Vzz_1e21_V_per_m2": -3.02, "asymmetry": 0.17, "isotope": "61Ni", "quadrupole_coupling_size_MHz": 11.8, "highest_NQR_line_MHz": 5.94}, "In": {"Vzz_1e21_V_per_m2": 1.75, "asymmetry": 0.0, "Vzz_axis": "along c", "isotope": "115In", "quadrupole_coupling_size_MHz": 32.7, "highest_NQR_line_MHz": 5.45}, "Ge": {"Vzz_1e21_V_per_m2": -0.64, "asymmetry": 0.0, "isotope": "73Ge", "quadrupole_coupling_size_MHz": 3.03, "highest_NQR_line_MHz": 0.505}}}, "ground_state": {"method": "r²SCAN", "program": "our DFT code", "energy_above_hull_meV_per_atom": 29, "magnetic_order": "ferromagnetic", "kind_of_order_is_decided_in_this_method": false}, "notes_on_the_results": {"notes": ["By Löwdin's projections, In's p orbital along the axis of Vzz holds 0.86 electrons, and the two across it 0.85 each on average. These counts move charge from anions to cations, so they compare only between sites with like neighbours, and to about 0.03 electron. In our tests an imbalance of under 0.2 electron followed the gradient poorly.", "At Ni1, Ni2, Ni3, Ni4 and Ge, a coarser mesh of k-points may change the gradient by up to a quarter, or by 0.04 × 10²¹ V/m² where it is small.", "The remaining notes are on the crystal's structure and ground state.", "The magnetic order is undecided, since the lowest states are too close to rank with confidence. DFT often gives a metal weak moments that the real one lacks, so this one's may not be real."]}, "run_times": {"this_property": ["Our DFT code, r²SCAN single point with electric field gradients, 2 runs (12 atoms, spin-polarised): 35 s (588 k-points) and 66 s (1,296 k-points) on 16 vCPUs (AMD EPYC).", "Our DFT code, r²SCAN single point (12 atoms, 784 k-points, spin-polarised): 48 s on 16 vCPUs (AMD EPYC).", "Together these used 40 vCPU-minutes."]}}